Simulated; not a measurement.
{"formula": "AgScSe2", "space_group": "P-3m1", "property": "self-trapping of a carrier as a small polaron", "of": {"carrier": "electron"}, "method": {"name": "r²SCAN supercell at one k-point, searched from several distortions in PBEsol, with the carrier's self-interaction avoided by taking its energy from an orbital of the distorted, neutral cell and its forces from a run with a twentieth of it", "program": "VASP 6.6.1, with our DFT code for the permittivities", "known_error": "In 34 cases in oxides and halides, of which only three were free holes, it agreed with measurement on whether a carrier traps itself."}, "notes": ["A starting distortion around a single atom was calculated for Sc, and for no other element.", "The remaining notes are on the crystal's structure and ground state.", "r²SCAN puts Cu's and Ag's filled d levels too high, so such a compound's gap is typically 0.6 to 1.1 eV too narrow, and can close."], "values": {"trapping_energy_eV": 0.0}, "structure": {"cell": {"a": 3.896, "c": 6.627}, "sites": [["Ag", "1a", 0, 0, 0], ["Sc", "1b", 0, 0, 0.5], ["Se", "2d", "1/3", "2/3", 0.2683]], "relaxed_in": "r²SCAN", "starting_structure": "a calculated one from the Materials Project"}, "ground_state": {"method": "r²SCAN", "program": "our DFT code", "energy_above_hull_meV_per_atom": 0, "magnetic_order": "none"}, "notes_on_the_results": {"notes": ["The supercell has 48 atoms, and its images lie 10.2 Å apart. In that cell, at one mean-value k-point, away from Γ, VASP relaxed two starting distortions with PBEsol, in which none bound the electron, and then the likeliest of them with r²SCAN. In r²SCAN, at that k-point, the undistorted cell's lowest empty orbital is 83% on Sc, 10% on Se and 7% on Ag, counting only what lies within spheres about the atoms, which would miss much of it if it is s-like.", "No self-trapped electron was found. From the likeliest starting structure it spread too far to count as localised in both functionals, even when the forces that it exerts on the atoms were artificially increased. So the trapping energy is given as 0. A large polaron, wider than the cell, isn't ruled out."]}, "run_times": {"this_property": ["Our DFT code, r²SCAN single point (4 atoms, 144 k-points): 5 s on 4 vCPUs (AMD EPYC).", "Our DFT code, r²SCAN DFPT Γ-point phonons, permittivity and Born charges with their ground state (4 atoms, 196 k-points, 405-point k-mesh for the density and further k-points of its own for the field's response): 72 s on 4 vCPUs (AMD EPYC).", "pydefect, finite-size charge corrections: 2 s on 4 vCPUs (AMD EPYC)."]}}